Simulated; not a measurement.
{"formula": "ScCu4In", "space_group": "F-43m", "property": "orbital make-up of the electronic states", "method": {"name": "r²SCAN, with Löwdin's projections of the states", "program": "our DFT code", "known_error": "In our tests on 61 crystals, our DFT code and VASP agreed within 0.05 eV on a centre and 1 point on a share nine times in ten, but another choice of orbitals often changes a share by 10 to 60% of itself, and typically moves a centre by 0.1 eV, or by 0.3 for an early metal's d and 0.7 for a metal's p."}, "notes": ["Our DFT code projects the states on free atoms' orbitals, made orthogonal by Löwdin's method, and our own script averages over energy, so counts and shares are approximate.", "A shell's centre is the mean energy of the middle 80% of its filled states, over all its element's atoms, and its marks are the means around their 10% and 90% points. Its count includes its share of the bonds, so a formally empty shell has one too.", "Energies are from the Fermi level, and states are counted down to −12 eV, or −17 for Sc 3d, In 5s and In 5p. A shell may have gaps between its marks, so its centre is a mean and needn't be a level. Weight in a distant band can pull a mark far out, and the centre too.", "Densities of states are of both spins, and are converged to about 5%, except beside narrow peaks and in dips. Those at the Fermi level are averaged over about 0.1 eV, so beside a steep edge they take in its tail.", "The rest of the states lies in shells that aren't named, such as most elements' outer s, or in no orbital, as between the atoms. Most metals' empty p shells aren't projected on, so their neighbours' counts and shares take in part of that weight.", "The d shell of Sc is wide enough to take in part of the neighbours' states, so its weight in the filled states and at the Fermi level can be too high.", "These states are calculated without spin–orbit coupling, which would split In 5p."], "structure": {"cell": {"a": 7.014}, "sites": [["Sc", "4a", 0, 0, 0], ["Cu", "16e", 0.6251, 0.6251, 0.6251], ["In", "4c", 0.25, 0.25, 0.25]], "relaxed_in": "r²SCAN", "starting_structure": "a calculated one from the Materials Project"}, "values": {"filled_shells": {"Sc 3d": {"electrons_per_atom": 1.9, "centre_eV": -2.52, "lower_mark_eV": -5.6, "upper_mark_eV": -0.4}, "Cu 3d": {"electrons_per_atom": 9.7, "centre_eV": -3.25, "lower_mark_eV": -4.4, "upper_mark_eV": -2.1}, "In 5s": {"electrons_per_atom": 1.2, "centre_eV": -6.43, "lower_mark_eV": -8.6, "upper_mark_eV": -2.0}, "In 5p": {"electrons_per_atom": 3.0, "centre_eV": -3.04, "lower_mark_eV": -6.3, "upper_mark_eV": -0.5}}, "states_at_the_fermi_level_per_eV_per_atom": 0.067, "mean_states_per_eV_per_atom_in_ranges_from_the_fermi_level": {"−1.5 to 0 eV": 0.46, "−0.3 to 0 eV": 0.18, "0 to 0.3 eV": 0.033, "0 to 1.5 eV": 0.47}, "shares_at_the_fermi_level_percent": {"Sc 3d": 32, "In 5p": 32, "Cu 3d": 19, "the rest": 18}, "states_at_the_fermi_level_per_eV_per_atom_of_its_element": {"Sc 3d": 0.13, "Cu 3d": 0.019, "In 5s": 0.001, "In 5p": 0.13}}, "ground_state": {"method": "r²SCAN", "program": "our DFT code", "energy_above_hull_meV_per_atom": 0, "magnetic_order": "none"}, "notes_on_the_results": {"notes": ["Within 1.5 eV of the Fermi level the density of states, per eV and atom and averaged over about 0.1 eV, is highest (1.13) at the upper end of that range. Within 1.5 eV of the Fermi level it is lowest (0.028) at +0.15 eV."]}, "run_times": {"this_property": ["Our DFT code, r²SCAN single point with density of states (6 atoms, 9×9×9 k-mesh, 16×16×16 k-mesh for the density of states): 16 s on 4 vCPUs (AMD EPYC)."]}}